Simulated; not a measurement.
{"formula": "Mn6O5F7", "space_group": "Amm2", "property": "relaxed structure and formation energy", "method": {"name": "r²SCAN+U (U = 1.7 eV on Mn)", "program": "dft", "known_error": "On oxides and halides with a U in our tests, it missed measured formation enthalpies by 0.03 eV per atom and volumes by 1% on average. Its competing phases and elements may have used any of our builds. Put on one zero, their energies agreed within 0.13 meV per atom in nine of ten, but about one magnetic run in fifty ended in another state."}, "notes": ["A learned potential took the relaxation's first steps, and DFT finished it. No distortion of lower symmetry was looked for, except any that an order of spins or orbitals brings, so the crystal may be unstable against one.", "The hull is built from a list of measured and predicted phases of these elements, in the same method. Most of those were relaxed by a learned potential and then loosely by DFT, which in a few left the potential's cell as it was.", "The energies of the metals with a U, and of O₂, F₂ and Cl₂, each have a shift that is fitted to measured formation enthalpies.", "In our tests on fluorides of Cr and Co, the method favoured the metal's higher valence by about 0.2 eV per metal atom, which bears on the energy above the hull.", "The states at the Fermi level are averaged over about 0.1 eV.", "A label such as Mn1 counts that element's sites, in the structure's order.", "The formation energy is relative to Mn's fitted energy, O₂'s fitted energy and F₂'s fitted energy.", "The relaxed crystal is itself among the listed phases, one from the Materials Project.", "r²SCAN+U can choose the wrong magnetic order, or give one to a crystal that really has none."], "caution": "Some of these results are doubtful; see the notes after them.", "structure": {"cell": {"a": 9.193, "b": 7.145, "c": 6.257}, "sites": [["Mn", "2a", 0, 0, 0], ["Mn", "2b", 0.5, 0, 0.471], ["Mn", "4c", 0.1762, 0, 0.4695], ["Mn", "4c", 0.3351, 0, 0.9705], ["O", "2a", 0, 0, 0.2923], ["O", "4c", 0.3355, 0, 0.6689], ["O", "4c", 0.3367, 0, 0.2715], ["F", "2a", 0, 0, 0.6831], ["F", "4e", 0.5, 0.1879, 0.97], ["F", "8f", 0.1644, 0.1894, 0.9776]], "relaxed_in": "r²SCAN+U (U = 1.7 eV on Mn)", "before_relaxation": {"source": "a calculated one from the Materials Project", "space_group": "Amm2", "cell": {"a": 9.32, "b": 7.284, "c": 6.359}, "sites": [["Mn", "2a", 0, 0, 0], ["Mn", "2b", 0.5, 0, 0.4742], ["Mn", "4c", 0.1754, 0, 0.4713], ["Mn", "4c", 0.3344, 0, 0.9731], ["O", "2a", 0, 0, 0.2972], ["O", "4c", 0.3352, 0, 0.6699], ["O", "4c", 0.3364, 0, 0.2752], ["F", "2a", 0, 0, 0.6812], ["F", "4e", 0.5, 0.1874, 0.9747], ["F", "8f", 0.1657, 0.1901, 0.9784]]}}, "values": {"formation_energy_eV_per_atom": -2.45, "energy_above_hull_meV_per_atom": 38, "band_gap_eV": 0.0, "states_at_fermi_level_per_eV_per_atom": 0.11, "unenhanced_sommerfeld_coefficient_mJ_per_K2_per_mol_of_atoms": 0.26, "density_g_per_cm3": 4.38, "volume_Å3_per_atom": 11.42, "magnetic_order": "antiferromagnetic", "kind_of_order_is_decided_in_this_method": false, "net_moment_μB_per_formula_unit": 0.0, "dimensions_of_bonding": 3, "is_polar": true, "nearest_neighbours_Å": {"Mn–O": 1.83, "Mn–F": 1.98}, "neighbours": {"Mn1": "1 O at 1.83 Å and 5 F (1 at 1.98 and 4 at 2.03 Å) [MnOF₅ octahedron, angles 83 to 96°]", "Mn2": "4 O at 1.95 Å and 2 F at 2.23 Å [MnO₄F₂ octahedron, uneven bonds, angles 79 to 101°]", "Mn3": "3 O (1 at 1.92, 1 at 1.93 and 1 at 1.96 Å) and 3 F (1 at 2.10 and 2 at 2.22 Å) [MnO₃F₃ octahedron, uneven bonds, angles 74 to 106°]", "Mn4": "2 O at 1.88 and 1.89 Å and 4 F (2 at 2.03 and 2 at 2.07 Å) [MnO₂F₄ octahedron, angles 82 to 98°]", "O1, O2 and O3": "3 Mn at 1.83 to 1.96 Å", "F1": "3 Mn (1 at 1.98 and 2 at 2.10 Å)", "F2 and F3": "3 Mn at 2.03 to 2.23 Å"}, "shortest_distances_of_other_pairs_Å": {"Mn–Mn": 2.98}, "lowest_mixture_of_other_formulas": [{"formula": "MnF2", "space_group": "P4_2/mnm", "share_of_atoms": 0.583, "formation_energy_eV_per_atom": -2.953, "structure_is_from": "the Materials Project"}, {"formula": "MnO2", "space_group": "P4_2/mnm", "share_of_atoms": 0.417, "formation_energy_eV_per_atom": -1.836, "structure_is_from": "the Materials Project"}], "energy_above_that_mixture_meV_per_atom": 38}, "notes_on_the_results": {"notes": ["Through its 1 to 4 O and 2 to 5 F, each Mn shares edges with 2 Mn, and corners with 8 Mn (Mn–O/F–Mn 124 to 135°).", "Another structure of this formula, one from the Materials Project in space group C2, is level with the crystal, and has nearly the same volume.", "The magnetic order is undecided, since the lowest states are too close to rank with confidence.", "Occupations of the d shells' natural orbitals, out of 1 for each spin, with U = 1.7 eV on Mn: Mn1, majority 1.00 × 2, 0.99 × 2, 0.58 and minority 0.17, 0.11, 0.07, 0.06, 0.04; Mn2, majority 1.00 × 2, 0.99, 0.97, 0.53 and minority 0.23, 0.10, 0.07, 0.05 × 2; Mn3, majority 1.00 × 2, 0.99, 0.97, 0.63 and minority 0.19, 0.09, 0.07, 0.05 × 2; Mn4, majority 1.00, 0.99 × 3, 0.52 and minority 0.21, 0.10, 0.08, 0.06, 0.03.", "The electrons with a U may settle in several states, and this is the lowest that a search found in this cell.", "It has no gap, as the valence and conduction bands overlap, by at least 0.42 eV.", "The crystal comes out as a metal with its U, which suits insulators: a U favours moments, and an order of charges or orbitals that would open a gap can be missed."]}, "run_times": {"relaxation_and_ground_state": ["The learned potential PET-OMat, first guess at the structure, which DFT may not use (18 atoms): 19 s on 4 vCPUs (AMD EPYC).", "r²SCAN+U single point, 4 runs (spin-polarised): from 26 s to 33 s (both of those: 36 atoms, 18 k-points, light settings) on 4 vCPUs (AMD EPYC), summing to 1.9 min.", "r²SCAN+U single point, 44 runs (spin-polarised): from 11 s (18 atoms, 144 k-points, light settings) to 95 s (36 atoms, 240 k-points) on 16 vCPUs (AMD EPYC), summing to 18 min.", "r²SCAN+U search for the lowest filling of the orbitals, 2 runs (spin-polarised, light settings): 32 s (18 atoms, 16 k-points) and 42 s (36 atoms, 8 k-points) on 4 vCPUs (AMD EPYC).", "r²SCAN+U relaxation, 6 runs (spin-polarised): from 39 s (18 atoms, 192 k-points, 7 steps) to 2.1 min (36 atoms, 240 k-points, 7 steps) on 16 vCPUs (AMD EPYC), summing to 6.4 min.", "r²SCAN+U single point with band energies, 3 runs (36 atoms, 240 k-points, spin-polarised): from 63 s (bands at 18 k-points) to 2.4 min (bands at 135 k-points) on 16 vCPUs (AMD EPYC), summing to 5.0 min.", "Together these used 8.1 vCPU-hours."]}}